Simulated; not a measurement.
{"material": "I4₁md NbAs(001) on Pnma NiSi(001)", "family": "joints between two conductors", "design": {"substrate": "NiSi", "film": "NbAs", "fit": 1}, "method": "One abrupt interface between two stoichiometric slabs in vacuum, at 0 K, with the film strained to the substrate. Indices are on the axes of each space group's standard setting. Each crystal was relaxed beforehand in r²SCAN+rVV10 in VASP. The learned potential PET-MAD ranked its faces and endings, and with D3 chose the arrangement, and but for magnetic metals and some other magnets set the film's thinning and inner displacements and each slab's far face, which DFT holds as they are. On earlier builds of our DFT code (PAW, 480 eV, dipole correction), r²SCAN+rVV10 first relaxed up to 6 Å on each side of the interface, and the same atoms of each slab alone, for up to three pairs of endings. The reported pair is the one that then had the highest work of separation less the cost of its two cuts, which is the potential's less what the bare slabs gain in DFT. The (001) of NbAs is cut with its metal outermost. Wherever its bare slab's outer plane isn't yet wholly of As, the method starts that slab again with its outer bilayer slid and turned over, so that each Nb lies over an atom of As in the next bilayer, and each As over one of Nb. The film is then joined to the substrate again. PET-MAD, with D3, tries 48 placings of the two relaxed slabs as rigid bodies, and r²SCAN+rVV10 relaxes the best. That cell ends 0.46 J/m² above the first, so the first is reported. In the reported joined cell, NbAs's outer plane is still wholly of Nb. The other bare slab is the search's own, and may not be its lowest.", "check_against_measurements": {"summary": "The works were compared with published values for 30 pairs. The 6 pairs of solid elements, whose values rest on estimated surface energies, were 0.27 J/m² off (root mean square), but the 24 of a metal on a carbide, nitride or boride, mostly measured as liquid drops and then raised by 28% (the median by which the solid metals' calculated surface energies exceed their liquids' measured surface tensions), were 1.3 J/m² too high on average, and their differences hardly beat predicting none (1.15 against 1.26 J/m²). The work functions of 41 faces, nearly all of elements, were 0.31 eV off, and 0.11 eV too low on average. Works between other compounds, and the distance, are unchecked. About a fifth of the library was added after this comparison: most of its magnets, ordered alloys and semimetals, every crystal of over 24 atoms, and those with Pr, Nd or a noble gas.", "properties": {"work of separation": {"bar": "missed, with an error in a change of 1.18 J/m², against a bar of 0.45 and 1.44 for predicting no change", "least_change_taken_as_resolved": "1.45 J/m²"}, "contact potential": {"bar": "missed, with an error in a change of 0.41 eV, against a bar of 0.30 and 0.82 for predicting no change", "least_change_taken_as_resolved": "0.45 eV"}}}, "warnings": ["Nothing tests how far the two crystals would react in time, or whether this interface could be grown. Other faces, endings or oxygen contents can give very different values."], "caution": "Some of these results are doubtful; see the notes after them.", "substrate": {"formula": "NiSi", "space_group": "Pnma", "lattice_lengths_A": [5.109, 3.329, 5.567], "face": "(001)", "cells_in_the_ending": 1, "outer_planes_before_relaxing": "Si, Ni at 0.6 Å, Ni at 1.3 Å, Si at 1.9 Å", "on_the_relaxed_bare_face": "each element's outermost atom lies at a depth of 0.0 Å for Si and 0.5 Å for Ni", "bare_work_function_eV": 4.58}, "film": {"formula": "NbAs", "space_group": "I4_1md", "lattice_lengths_A": [3.454, 3.454, 11.718], "face": "(001)", "cells_in_the_ending": 1, "outer_planes_before_relaxing": "Nb, As at 1.0 Å, Nb at 2.9 Å", "on_the_relaxed_bare_face": "each element's outermost atom lies at a depth of 0.0 Å for As and 1.0 Å for Nb", "note": "The lattice lengths are the unstrained crystal's, and the bare levels the strained film's.", "bare_work_function_eV": 4.42}, "fit": "3 cells of NbAs(001) on 2 of NiSi(001), with [010] along [010], in 34.0 Å² and 64 atoms; the film is strained by −1.4% and −3.6% in the plane and +2.8% along its normal", "values": {"work_of_separation_J_per_m2": 2.31, "shortest_distance_across_A": 2.44, "contact_potential_eV": -0.16}, "standard_errors": {}, "definitions": {"work_of_separation_J_per_m2": "The energy to part the interface into two relaxed slabs, with the film still strained.", "shortest_distance_across_A": "The shortest distance between an atom of the substrate and one of the film.", "contact_potential_eV": "The film's work function less the substrate's, on the bare faces that join."}, "search": ["the learned potential PET-MAD, with D3's dispersion, relaxed 32 placings, and has a work of separation of 4.47 J/m² for this one, against its own bare slabs", "NiSi ends, before relaxing and in one cell of its face, in Si, Ni at 0.6 Å, Ni at 1.3 Å, Si at 1.9 Å", "NbAs ends, before relaxing and in one cell of its face, in Nb, As at 1.0 Å, Nb at 2.9 Å"], "other_endings": [], "bonding": "shortest distance across 2.44 Å (Nb–Ni, the film's atom first); contacts within 1.17 times their covalent radii and 0.7 Å of both atoms' shortest: Nb–Ni 14.7 per nm² at 2.44–3.15 Å, Nb–Si 17.6 per nm² at 2.55–3.01 Å", "structure": {"cell_A": [[3.329, 0.0, 0.0], [0.0, 10.218, 0.0], [0.0, 0.0, 38.4]], "symbols": "Si Ni Ni Si Si Ni Ni Si Si Ni Ni Si Si Ni Ni Si Si Ni Ni Si Si Ni Ni Si Si Ni Ni Si Si Ni Ni Si Si Ni Ni Si Si Ni Ni Si As Nb As Nb As Nb As Nb As Nb As Nb As Nb As Nb As Nb As Nb As Nb As Nb", "substrate_atoms": 40, "positions_from_the_learned_potential_A": [[2.5, 0.94, 7.03], [0.83, 2.42, 7.44], [0.83, 5.02, 8.11], [2.5, 3.46, 8.58], [0.83, 1.61, 9.6], [2.5, 0.02, 10.15], [2.5, 2.6, 10.81], [0.83, 4.19, 11.41], [2.5, 0.91, 12.33], [0.83, 2.51, 12.91], [0.83, 5.07, 13.6], [2.5, 3.47, 14.19], [0.83, 1.63, 15.1], [2.49, 0.03, 15.7], [2.5, 2.58, 16.35], [0.83, 4.16, 16.88], [2.5, 0.95, 17.92], [0.83, 2.52, 18.45], [0.83, 4.98, 19.01], [2.5, 3.45, 19.81], [2.5, 6.04, 7.03], [0.83, 7.53, 7.44], [0.83, 10.13, 8.11], [2.5, 8.57, 8.58], [0.83, 6.72, 9.6], [2.5, 5.13, 10.15], [2.5, 7.71, 10.81], [0.83, 9.3, 11.41], [2.5, 6.02, 12.33], [0.83, 7.62, 12.91], [0.83, 10.18, 13.6], [2.5, 8.58, 14.19], [0.83, 6.75, 15.11], [2.49, 5.16, 15.67], [2.49, 7.7, 16.38], [0.83, 9.3, 16.98], [2.49, 6.03, 17.9], [0.83, 7.6, 18.52], [0.83, 0.03, 19.13], [2.49, 8.8, 19.53], [2.5, 5.21, 31.37], [0.83, 6.91, 30.37], [0.84, 5.21, 28.38], [2.5, 6.91, 27.37], [0.83, 6.92, 25.38], [2.5, 5.21, 24.39], [2.49, 3.47, 22.48], [0.83, 5.16, 21.47], [2.5, 1.8, 31.37], [0.83, 3.51, 30.37], [0.84, 1.8, 28.38], [2.5, 3.51, 27.37], [0.84, 3.5, 25.4], [2.5, 1.79, 24.39], [2.49, 0.15, 22.39], [0.83, 1.84, 21.3], [2.5, 8.61, 31.37], [0.83, 0.1, 30.37], [0.84, 8.61, 28.38], [2.5, 0.1, 27.37], [0.84, 0.09, 25.39], [2.5, 8.62, 24.34], [2.49, 6.89, 22.39], [0.83, 8.64, 21.46]], "relaxed_positions_A": [[2.5, 0.94, 7.03], [0.83, 2.42, 7.44], [0.83, 5.02, 8.11], [2.5, 3.46, 8.58], [0.83, 1.61, 9.6], [2.5, 0.02, 10.15], [2.5, 2.6, 10.81], [0.83, 4.19, 11.41], [2.5, 0.91, 12.33], [0.83, 2.51, 12.91], [0.83, 5.07, 13.6], [2.5, 3.47, 14.19], [0.83, 1.62, 15.12], [2.5, 0.02, 15.7], [2.5, 2.58, 16.35], [0.83, 4.15, 16.91], [2.5, 0.95, 17.95], [0.83, 2.51, 18.45], [0.83, 4.94, 19.06], [2.5, 3.39, 19.79], [2.5, 6.04, 7.03], [0.83, 7.53, 7.44], [0.83, 10.13, 8.11], [2.5, 8.57, 8.58], [0.83, 6.72, 9.6], [2.5, 5.13, 10.15], [2.5, 7.71, 10.81], [0.83, 9.3, 11.41], [2.5, 6.02, 12.33], [0.83, 7.62, 12.91], [0.83, 10.18, 13.6], [2.5, 8.58, 14.19], [0.83, 6.75, 15.13], [2.5, 5.16, 15.68], [2.5, 7.69, 16.41], [0.83, 9.29, 17.0], [2.5, 6.02, 17.96], [0.83, 7.6, 18.54], [0.83, 0.02, 19.14], [2.5, 8.77, 19.57], [2.49, 5.28, 31.48], [0.83, 6.98, 30.48], [0.83, 5.28, 28.49], [2.5, 6.98, 27.47], [0.83, 7.01, 25.48], [2.5, 5.29, 24.47], [2.5, 3.58, 22.53], [0.83, 5.25, 21.47], [2.49, 1.87, 31.48], [0.83, 3.58, 30.48], [0.83, 1.87, 28.49], [2.5, 3.58, 27.47], [0.83, 3.57, 25.48], [2.5, 1.87, 24.44], [2.5, 0.22, 22.42], [0.83, 1.92, 21.33], [2.49, 8.69, 31.48], [0.83, 0.17, 30.48], [0.83, 8.69, 28.49], [2.5, 0.17, 27.47], [0.83, 0.16, 25.47], [2.5, 8.7, 24.41], [2.5, 6.95, 22.46], [0.83, 8.68, 21.5]], "largest_force_eV_per_A": 0.024}, "notes_on_the_results": {"warnings": ["Alone, the slab of NbAs has rearranged, moving an atom of Nb by 2.1 Å. Its bare levels are that slab's, and the work is measured against it.", "The new slab is one more start, and not a search of the face's reconstructions, and the second joined cell is one more placing. A lower joined cell would have a higher work, and could have another line-up and dipole. The comparison with measurements had each search's own bare slabs and joined cell, so it doesn't test a work that is found this way."]}, "run_times": ["structure search with the learned potential PET-MAD and D3 (64 atoms): 66 s on 16 vCPUs (Intel Xeon).", "r²SCAN+rVV10 relaxation of a slab in our DFT code, 3 runs (24 to 64 atoms): 40 to 236 s each on 16 vCPUs (AMD EPYC).", "r²SCAN+rVV10 single point of a slab in our DFT code, 3 runs (24 to 64 atoms): 18 to 101 s each on 16 vCPUs (AMD EPYC, Intel Xeon).", "r²SCAN+rVV10 single point of a slab in our DFT code, 2 runs (64 atoms): 95 to 300 s each on 16 vCPUs (AMD EPYC, Intel Xeon).", "r²SCAN+rVV10 single point of a slab in our DFT code, 3 runs (24 to 40 atoms): 20 to 55 s each on 8 vCPUs (AMD EPYC).", "r²SCAN+rVV10 relaxation of a slab in our DFT code (24 atoms): 53 s on 8 vCPUs (AMD EPYC).", "search of a film's placings with the learned potential PET-MAD and D3 (64 atoms): 44 s on 16 vCPUs (Intel Xeon).", "r²SCAN+rVV10 relaxation of a slab in our DFT code (64 atoms): 117 s on 16 vCPUs (AMD EPYC)."]}